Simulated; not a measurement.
{"title": "Later ligand exchange, on hydroxylated monoclinic HfO₂(-111), with 2.3 terminal OH and 2.3 bridging OH per nm²: first Hf(NMe₂)₄ binds at O–H and loses NMe₂ as HNMe₂; then the grafted group loses NMe₂ as HNMe₂ to another O–H; and in this step the grafted group loses NMe₂ as HNMe₂ to another O–H", "sort": "later ligand exchange", "process": "Steps of this sort occur in a precursor's half-cycle of atomic layer deposition. These molecules and this surface are one of many combinations that were calculated for comparison, and need not be a working process.", "equation": "O–H* + (O)₂Hf(NMe₂)₂* → (O)₃Hf(NMe₂)* + HNMe₂", "notation": "A star marks what is bound to the surface. The atoms before a grafted atom count the surface's hydrogens that its ligands have taken, and it may be bonded to more. NMe₂ is dimethylamido.", "surface": "hydroxylated monoclinic HfO₂(-111), with 2.3 terminal OH and 2.3 bridging OH per nm², carrying the product of O–H* + Hf(NMe₂)₄ → O–Hf(NMe₂)₃* + HNMe₂, and then of O–H* + O–Hf(NMe₂)₃* → (O)₂Hf(NMe₂)₂* + HNMe₂. As first prepared, its Hf atom was bonded to four O of the face's own", "molecules": ["Hf(NMe₂)₄, tetrakis(dimethylamido)hafnium (TDMAH)", "HNMe₂, dimethylamine"], "series": [{"series": "on several surfaces: first Hf(NMe₂)₄ binds at X–H and loses NMe₂ as HNMe₂; then the grafted group loses NMe₂ as HNMe₂ to another X–H; and in this step the grafted group loses NMe₂ as HNMe₂ to another X–H", "what_changes": "the surface", "here": "hydroxylated monoclinic HfO₂(-111), with 2.3 terminal OH and 2.3 bridging OH per nm²"}, {"series": "on hydroxylated monoclinic HfO₂(-111), with 2.3 terminal OH and 2.3 bridging OH per nm²: first HfL₄ binds at O–H and loses L as HL; then the grafted group loses L as HL to another O–H; and in this step the grafted group loses L as HL to another O–H", "what_changes": "the ligand L", "here": "NMe₂"}, {"series": "on hydroxylated monoclinic HfO₂(-111), with 2.3 terminal OH and 2.3 bridging OH per nm²: first a precursor of Hf binds at O–H and loses NMe₂ as HNMe₂; then the grafted group loses NMe₂ as HNMe₂ to another O–H; and in this step the grafted group loses NMe₂ as HNMe₂ to another O–H", "what_changes": "the rest of the precursor", "here": "Hf(NMe₂)₄"}, {"series": "on hydroxylated monoclinic HfO₂(-111), with 2.3 terminal OH and 2.3 bridging OH per nm²: Hf(NMe₂)₄ loses one NMe₂ after another, the first as it arrives from the gas", "what_changes": "the number of ligands already lost", "here": 2}], "method": {"slab": "The slab was cut from the bulk crystal, with 3 trilayers, of which the lowest is held. Water was split on it, at places that were sought with the learned potential PET-MAD and ranked in r²SCAN+rVV10. Its back has the same ending, which is held too. The cell has r²SCAN+rVV10's own lattice constants. A terminal OH can lean over to bridge two Hf at almost no change of energy, so an adsorbate can move it. On the like face of ZrO₂ every OH is bridging. For this record DFT relaxed all but the 45 held atoms of the slab's 143 (Hf₃₇C₄H₂₂N₂O₇₈), in a periodic cell of 11.87 by 12.09 Å at 114° (1.31 nm²) that is 27.5 Å high.", "dft": "Plane-wave PAW DFT in our DFT code, with a cutoff of 540 eV (around which the plane waves fade out), the Γ point alone, Gaussian smearing of 0.01 eV and a dipole correction. Each gas is one molecule in a box, at the same cutoff. Structures were converged on r²SCAN+rVV10's own forces, to 0.03 eV/Å unless a doubt says otherwise, by our optimiser, in which a learned potential only chooses the next point. Each energy is then a single point with a search for lower electronic states, magnetic ones included. The values in HSE06-D3(BJ), rev-vdW-DF2, RPBE and ωB97M-V are such single points on r²SCAN+rVV10's structures, and not those methods' own minima or saddles. RPBE has no dispersion term, so can put a state that dispersion binds, as it does a large adsorbed molecule, far too high.", "search": "Paths were searched with the potential PET-MAD (PET-MAD-S 1.6, learned from r²SCAN without spin), with D3(BJ) added. From 4 choices of reacting atoms it relaxed 190 poses with the bonds half made, tried to climb from 23 of them to saddles, and drove the bonds from 20 other starts, and found 17 paths, repeats included. The choices were of these sorts: at an OH bonded to one Hf, with that group's own hydrogen; with the proton of an OH bonded to one Hf, the Hf keeping the bonds that it has. A second learned potential made 143 further searches for saddles. 3 of the lowest paths were then tried in DFT. The record gives one that runs downhill from the gas if there is one, and otherwise the lowest, preferring those without side reactions. Each saddle has a negative curvature in DFT, and was followed down on both sides. A lower path, or another reaction altogether, may exist.", "zero_point_terms": "They are harmonic, from the vibrations of 18 atoms at and around the reacting bonds, with all the others held. Each is for r²SCAN+rVV10's own states, and needn't suit a method whose value is between others."}, "known_errors": ["This sort of step missed our check against measurements. Against 4 measured apparent activation energies, of silanes with silica's OH and of water with Al–CH₃, with zero-point terms added, r²SCAN+rVV10 was off by 0.27 eV on average (31% of their mean size), and too low in 2. On the same structures the error was 0.26 eV (30%) in HSE06-D3(BJ), 0.28 eV (33%) in rev-vdW-DF2, 0.48 eV (56%) in RPBE. Of 5 differences over 0.3 eV between those cases, r²SCAN+rVV10 had the right sign in 3, and was off by 0.45 eV (55%) on average. One reference was measured in supercritical CO₂, and one is our slope through two measured rates. No barrier of a metal precursor, or on a nitride, was checked. As a rough test of energies, one molecule's ligand exchanges in r²SCAN+rVV10 released this share of a whole cycle's measured heat, which includes the film's condensation: 72% for Al₂O₃.", "In 97 random steps of this kind, searched with one potential, a second search with twice the tries found a path more than 0.1 eV lower, or one with no barrier, in 16, where barriers averaged 0.9 eV. Three slower ones hadn't ended, and neither search can find a mechanism that wasn't among its routes.", "On our structures, mostly of non-metals, VASP's single points repeated 133 of r²SCAN+rVV10's barriers to 0.008 eV on average (1% of their mean size), and 159 reaction energies to 0.012 eV (1%). A finer k-mesh moved such values by under 0.01 eV on average (under 1%), and by 0.17 eV at most.", "Energies are electronic ones, extrapolated to no smearing, with no zero-point, thermal or entropy terms and no spin–orbit coupling. They hold for this slab and coverage, and the slab's size wasn't varied for this case."], "doubts": ["Some of these results are doubtful; see the notes after them."], "reacting_bonds": {"site_and_mechanism": "at an OH bonded to one Hf, with that group's own hydrogen", "bonds_to_form": ["H124–N127", "Hf125–O121"], "bonds_to_break": ["O121–H124"], "bonds_free_to_break_or_stay": ["Hf125–N127"]}, "outcome": "One saddle was found on the path. The path's largest rise is from the surface before the step to the products apart.", "values": [{"quantity": "barrier", "definition": "The energy of the saddle less that of the surface before the step.", "eV": {"r²SCAN+rVV10": 0.74, "HSE06-D3(BJ)": 0.74, "rev-vdW-DF2": 0.7, "RPBE": 0.82, "ωB97M-V": 0.9}, "agreement": "The slab's 4 methods with dispersion span 0.20 eV, or 27% of r²SCAN+rVV10's value.", "zero_point_term_to_add_eV": {"r²SCAN+rVV10": -0.1}}, {"quantity": "reverse barrier", "definition": "The energy of the saddle less that of the path's end.", "eV": {"r²SCAN+rVV10": 0.56, "HSE06-D3(BJ)": 0.51, "rev-vdW-DF2": 0.53, "RPBE": 0.54, "ωB97M-V": 0.65}, "agreement": "The slab's 4 methods with dispersion span 0.14 eV, or 25% of r²SCAN+rVV10's value.", "zero_point_term_to_add_eV": {"r²SCAN+rVV10": -0.19}}, {"quantity": "largest rise", "definition": "Each method's own largest rise from one state to a later one, between the reactants and the products, among the states that it calculated. In r²SCAN+rVV10 it's from the surface before the step to the products apart.", "eV": {"r²SCAN+rVV10": 1.98, "HSE06-D3(BJ)": 1.99, "rev-vdW-DF2": 1.82, "RPBE": 1.29, "ωB97M-V": 2.09}, "agreement": "The slab's 4 methods with dispersion span 0.27 eV, or 14% of r²SCAN+rVV10's value.", "zero_point_term_to_add_eV": {"r²SCAN+rVV10": 0.01}}, {"quantity": "reaction energy", "definition": "The energy of the products apart less that of the surface before the step. It's negative where the step releases energy. The surface after was relaxed from this path's end, and may not be in its lowest form.", "eV": {"r²SCAN+rVV10": 1.98, "HSE06-D3(BJ)": 1.99, "rev-vdW-DF2": 1.82, "RPBE": 1.29, "ωB97M-V": 2.09}, "agreement": "The slab's 4 methods with dispersion agree on the sign, and span 0.27 eV, or 14% of r²SCAN+rVV10's value. RPBE, without dispersion, has the same sign as r²SCAN+rVV10.", "zero_point_term_to_add_eV": {"r²SCAN+rVV10": 0.01}}, {"quantity": "reaction energy to the lowest product found", "definition": "The same equation's energy, to the lowest product of a separate search over sites and conformers, which a learned potential proposed and DFT relaxed. No path to that product was calculated. This case's series take this value. Its route or site, before it relaxed: at an OH bonded to one Hf, with that group's own hydrogen. In it Hf107 is bonded to O83, O109, O96, O116, O85 and O114; O121 is bonded to Hf125 and Hf99; Hf125 is bonded to O119, O121, N127, O116 and O103.", "eV": {"r²SCAN+rVV10": 1.1, "HSE06-D3(BJ)": 1.1, "rev-vdW-DF2": 0.88, "RPBE": -0.19, "ωB97M-V": 1.16}, "agreement": "The slab's 4 methods with dispersion agree on the sign, and span 0.28 eV, or 25% of r²SCAN+rVV10's value. RPBE, without dispersion, has the opposite sign to r²SCAN+rVV10."}, {"quantity": "reaction energy before anything leaves", "definition": "The energy of the path's end less that of the surface before the step.", "eV": {"r²SCAN+rVV10": 0.19, "HSE06-D3(BJ)": 0.23, "rev-vdW-DF2": 0.17, "RPBE": 0.28, "ωB97M-V": 0.26}, "agreement": "The slab's 4 methods with dispersion agree on the sign, and span 0.09 eV, or 47% of r²SCAN+rVV10's value. RPBE, without dispersion, has the same sign as r²SCAN+rVV10.", "zero_point_term_to_add_eV": {"r²SCAN+rVV10": 0.09}}, {"quantity": "desorption energy of what leaves", "definition": "The energy of the products apart less that of the path's end. It includes the surface's relaxation afterwards, and no barrier to it was searched for.", "eV": {"r²SCAN+rVV10": 1.8, "HSE06-D3(BJ)": 1.76, "rev-vdW-DF2": 1.65, "RPBE": 1.01, "ωB97M-V": 1.84}, "agreement": "The slab's 4 methods with dispersion agree on the sign, and span 0.19 eV, or 11% of r²SCAN+rVV10's value. RPBE, without dispersion, has the same sign as r²SCAN+rVV10.", "zero_point_term_to_add_eV": {"r²SCAN+rVV10": -0.08}}], "rate_constants": {"about": "log₁₀ of rates in s⁻¹ over one saddle at one site, by harmonic transition-state theory. Each takes its method's energies, and r²SCAN+rVV10's quantum vibrations of the atoms that the zero-point terms cover, with those under 50 cm⁻¹ raised to that. The spread is that of the methods with dispersion. It isn't the whole error, since tunnelling, other paths, anharmonic motion and the other atoms' entropy are left out. None is given where a barrier is too low for the theory, or from a molecule that the method binds by under 3kT. They haven't been checked against measurements, and aren't rates of growth or etching.", "tables": [{"of": "From the surface before the step over the saddle. The products lie above this saddle, so the whole step can be far slower.", "rates": [{"celsius": 100, "log10_per_second": {"r²SCAN+rVV10": 3.5, "HSE06-D3(BJ)": 3.6, "rev-vdW-DF2": 4.1, "RPBE": 2.5, "ωB97M-V": 1.4}, "spread_in_decades": 2.7}, {"celsius": 200, "log10_per_second": {"r²SCAN+rVV10": 5.4, "HSE06-D3(BJ)": 5.5, "rev-vdW-DF2": 5.9, "RPBE": 4.6, "ωB97M-V": 3.7}, "spread_in_decades": 2.2}, {"celsius": 300, "log10_per_second": {"r²SCAN+rVV10": 6.6, "HSE06-D3(BJ)": 6.7, "rev-vdW-DF2": 7.0, "RPBE": 5.9, "ωB97M-V": 5.2}, "spread_in_decades": 1.8}, {"celsius": 400, "log10_per_second": {"r²SCAN+rVV10": 7.5, "HSE06-D3(BJ)": 7.5, "rev-vdW-DF2": 7.8, "RPBE": 6.9, "ωB97M-V": 6.3}, "spread_in_decades": 1.5}]}, {"of": "Backwards from the path's end over the saddle. The molecule can desorb instead, so this doesn't rank gases by how readily they react.", "rates": [{"celsius": 100, "log10_per_second": {"r²SCAN+rVV10": 7.7, "HSE06-D3(BJ)": 8.4, "rev-vdW-DF2": 8.1, "RPBE": 7.9, "ωB97M-V": 6.5}, "spread_in_decades": 1.9}, {"celsius": 200, "log10_per_second": {"r²SCAN+rVV10": 8.9, "HSE06-D3(BJ)": 9.4, "rev-vdW-DF2": 9.2, "RPBE": 9.0, "ωB97M-V": 7.9}, "spread_in_decades": 1.5}, {"celsius": 300, "log10_per_second": {"r²SCAN+rVV10": 9.6, "HSE06-D3(BJ)": 10.0, "rev-vdW-DF2": 9.9, "RPBE": 9.7, "ωB97M-V": 8.8}, "spread_in_decades": 1.2}, {"celsius": 400, "log10_per_second": {"r²SCAN+rVV10": 10.1, "HSE06-D3(BJ)": 10.5, "rev-vdW-DF2": 10.4, "RPBE": 10.2, "ωB97M-V": 9.5}, "spread_in_decades": 1.0}]}]}, "notes": ["The search met a form of the surface 0.14 eV below the one that it began from, and energies count from the lower. A state that doesn't share that form may be too high by about as much."], "states": {"about": "All of these are r²SCAN+rVV10's, unless a key names another method. An atom's number is its place in the cell, and a bonded neighbour is any atom within about 1.3 times the sum of the covalent radii, which at a saddle can be a mere contact. Energies count from the surface before the step, with any arriving gas far away. An imaginary wavenumber is from DFT's curvature along a direction that the optimiser's model gave, so its size is a lower limit. A slab's gap and edges are those of the whole thin slab at its k-points, surface states and underside included, so they aren't the material's own. Where a molecule has no bound empty level, its LUMO is a state of its box. The dipole is the whole cell's, and is positive where its positive end is on top.", "in_order": [{"state": "the surface before the step", "is": "a minimum", "energy_eV": 0.0, "lengths_Å": {"H124–N127": 3.05, "Hf125–O121": 2.28, "O121–H124": 0.96, "Hf125–N127": 2.03}, "bonded_neighbours_Å": {"O121": "H124 0.96, Hf99 2.22, Hf125 2.28", "H124": "O121 0.96", "Hf125": "O119 1.89, O116 2.03, O121 2.28, N127 2.03, N136 2.34", "N127": "C128 1.45, C126 1.45, Hf125 2.03"}, "bader_charges_e": {"O121": -1.3, "H124": 0.56, "Hf125": 2.55, "N127": -1.26}, "gap_eV": {"r²SCAN+rVV10": 3.5, "HSE06-D3(BJ)": 4.4}, "band_edges_from_the_vacuum_eV": {"r²SCAN+rVV10": {"highest_filled": -5.07, "lowest_empty": -1.58}, "HSE06-D3(BJ)": {"highest_filled": -5.68, "lowest_empty": -1.28}}, "dipole_e_Å": 0.45}, {"state": "the path's start", "is": "a minimum", "energy_eV": 0.0, "lengths_Å": {"H124–N127": 3.05, "Hf125–O121": 2.28, "O121–H124": 0.96, "Hf125–N127": 2.03}}, {"state": "the saddle", "is": "a saddle", "energy_eV": 0.74, "lengths_Å": {"H124–N127": 1.36, "Hf125–O121": 2.25, "O121–H124": 1.18, "Hf125–N127": 2.17}, "angles_deg": {"O121–H124–N127": 147, "Hf125–N127–H124": 73, "H124–O121–Hf125": 73, "N127–Hf125–O121": 67}, "imaginary_wavenumber_per_cm": 1032, "bonded_neighbours_Å": {"O121": "H124 1.18, Hf99 2.05, Hf125 2.25", "H124": "O121 1.18, Hf125 2.21", "Hf125": "O119 1.89, O116 2.04, O121 2.25, O103 2.28, N127 2.17, N136 2.37, H124 2.21", "N127": "C126 1.46, C128 1.46, Hf125 2.17"}, "bader_charges_e": {"O121": -1.34, "H124": 0.56, "Hf125": 2.56, "N127": -1.25}, "gap_eV": {"r²SCAN+rVV10": 3.89, "HSE06-D3(BJ)": 4.89}, "dipole_e_Å": 0.47, "other_bonds_since_the_reactants": "O103–Hf125 formed"}, {"state": "the path's end", "is": "a minimum", "energy_eV": 0.19, "lengths_Å": {"H124–N127": 1.02, "Hf125–O121": 2.04, "O121–H124": 2.33, "Hf125–N127": 2.31}, "bonded_neighbours_Å": {"O121": "Hf99 2.03, Hf125 2.04", "H124": "N127 1.02", "Hf125": "O119 1.89, O121 2.04, O116 2.04, O103 2.25, N127 2.31, N136 2.54", "N127": "H124 1.02, C126 1.47, C128 1.48, Hf125 2.31"}, "bader_charges_e": {"O121": -1.32, "H124": 0.41, "Hf125": 2.56, "N127": -1.14}, "gap_eV": {"r²SCAN+rVV10": 3.75, "HSE06-D3(BJ)": 4.6}, "dipole_e_Å": 0.93, "other_bonds_since_the_reactants": "O103–Hf125 formed"}, {"state": "the surface after the step", "is": "a minimum", "lengths_Å": {"Hf125–O121": 1.99}, "bonded_neighbours_Å": {"O121": "Hf125 1.99, Hf99 2.05", "Hf125": "O119 1.88, O121 1.99, O116 2.05, O103 2.12, N136 2.50"}, "bader_charges_e": {"O121": -1.31, "Hf125": 2.53}, "gap_eV": {"r²SCAN+rVV10": 3.65, "HSE06-D3(BJ)": 4.47}, "band_edges_from_the_vacuum_eV": {"r²SCAN+rVV10": {"highest_filled": -5.38, "lowest_empty": -1.73}, "HSE06-D3(BJ)": {"highest_filled": -5.99, "lowest_empty": -1.52}}, "dipole_e_Å": 0.35, "other_bonds_since_the_reactants": "O103–Hf125 formed"}, {"state": "the leaving gas", "is": "a molecule of C₂H₇N", "lengths_Å": {"H124–N127": 1.01}, "bonded_neighbours_Å": {"H124": "N127 1.01", "N127": "H124 1.01, C126 1.45, C128 1.45"}, "bader_charges_e": {"H124": 0.34, "N127": -1.03}, "homo_lumo_gap_eV": {"r²SCAN+rVV10": 5.15, "HSE06-D3(BJ)": 5.61}}]}, "structures": {"about": "Positions in Å of the reacting groups and the atoms that hold them, with the vacuum along +z. The slab is periodic in its plane, so two bonded atoms may be printed a cell apart. The minima and saddles are r²SCAN+rVV10's.", "the path's start": "Hf99 1.94 5.74 14.76; O103 0.80 7.53 14.61; O116 1.22 9.84 16.03; O119 -0.86 7.18 17.00; O121 2.07 6.89 16.66; H124 2.64 6.55 17.35; Hf125 0.53 8.43 17.33; C126 0.67 7.65 20.37; N127 1.17 8.42 19.25; C128 2.28 9.27 19.62; H129 0.30 8.30 21.18; H130 -0.16 7.01 20.05; H131 1.45 7.00 20.79; H132 2.01 10.00 20.39; H133 2.65 9.83 18.75; H134 3.13 8.68 20.00; N136 -0.83 10.33 17.44", "the saddle": "Hf99 1.97 5.73 14.89; O103 0.78 7.58 14.85; O116 1.27 9.89 15.99; O119 -0.92 7.13 16.98; O121 2.13 6.63 16.73; H124 2.17 6.95 17.86; Hf125 0.60 8.26 17.02; C126 1.17 7.23 20.00; N127 1.76 7.84 18.81; C128 2.85 8.75 19.13; H129 0.73 7.99 20.66; H130 0.37 6.54 19.71; H131 1.92 6.68 20.57; H132 2.52 9.59 19.74; H133 3.29 9.14 18.21; H134 3.65 8.23 19.68; N136 -0.71 10.18 17.47", "the path's end": "Hf99 1.97 5.75 14.92; O103 0.77 7.59 14.79; O116 1.29 9.85 16.00; O119 -0.87 7.13 16.97; O121 2.10 6.66 16.73; H124 2.01 7.13 19.00; Hf125 0.72 8.14 16.97; C126 0.69 8.11 20.23; N127 1.61 8.06 19.09; C128 2.73 9.02 19.21; H129 0.21 9.09 20.25; H130 -0.08 7.35 20.10; H131 1.21 7.95 21.18; H132 2.33 10.03 19.24; H133 3.37 8.92 18.33; H134 3.32 8.84 20.11; N136 -0.68 10.20 17.49"}, "notes_on_the_results": {"doubts": ["This path's product lies 0.9 eV above the lowest that was found in r²SCAN+rVV10, so the rise to it is this path's alone, and the step's may be far lower."]}, "run_times": ["search for the lowest product with the learned potential PET-MAD and D3(BJ), 3 runs (143 to 163 atoms): 668 to 1,048 s each on 16 vCPUs (AMD EPYC).", "first guesses at the step's saddles with the learned potential PET-MAD and D3(BJ), 3 runs (143 to 163 atoms): 468 to 902 s each on 16 vCPUs (AMD EPYC, Intel Xeon).", "relaxations with a learned potential, and not DFT, 3 runs (133 to 153 atoms): 16 to 112 s each on one shared H100.", "checks of the proposed structures with the learned potential PET-MAD and D3(BJ), 4 runs (143 to 163 atoms): 74 to 232 s each on 8 vCPUs (AMD EPYC, Intel Xeon).", "r²SCAN+rVV10 relaxation in our DFT code, with the learned potential PET-MAD choosing the steps, 15 runs (126 to 153 atoms): 44 to 237 s each on 16 vCPUs (AMD EPYC, Intel Xeon).", "r²SCAN+rVV10 single point in our DFT code, with a search for lower electronic states, 20 runs (126 to 153 atoms): 99 to 718 s each on 16 vCPUs (AMD EPYC, Intel Xeon).", "r²SCAN+rVV10 relaxation of a molecule in our DFT code, with the learned potential PET-MAD choosing the steps (37 atoms): 97 s on 16 vCPUs (AMD EPYC).", "r²SCAN+rVV10 single point of a molecule in our DFT code, with a search for lower electronic states (37 atoms): 53 s on 16 vCPUs (AMD EPYC).", "relaxations with the learned potential PET-MAD and D3(BJ), 2 runs (143 to 153 atoms): 119 to 198 s each on 16 vCPUs (AMD EPYC).", "search for the step's paths with the learned potential PET-MAD and D3(BJ) (143 atoms): 4,520 s on 16 vCPUs (Intel Xeon).", "searches for saddles and their ends with a learned potential, and not DFT, 3 runs (143 atoms): 16 to 405 s each on one shared H100.", "turning groups about their bonds, with no energies: 2 s on 4 vCPUs (AMD EPYC).", "r²SCAN+rVV10 search for saddles and their ends in our DFT code, with the learned potential PET-MAD choosing the steps (143 atoms): 3,552 s on 16 vCPUs (AMD EPYC).", "r²SCAN+rVV10 relaxation of a molecule in our DFT code, with the learned potential PET-MAD choosing the steps, 2 runs (10 atoms): 21 to 36 s each on 8 vCPUs (AMD EPYC).", "r²SCAN+rVV10 single point of a molecule in our DFT code, with a search for lower electronic states, 2 runs (10 atoms): 19 to 39 s each on 8 vCPUs (AMD EPYC).", "rev-vdW-DF2 single point in our DFT code, with a search for lower electronic states, 2 runs (133 to 143 atoms): 84 to 102 s each on 16 vCPUs (AMD EPYC).", "RPBE single point in our DFT code, with a search for lower electronic states, 2 runs (133 to 143 atoms): 57 to 70 s each on 16 vCPUs (AMD EPYC).", "HSE06-D3(BJ) single point in our DFT code, with a search for lower electronic states (133 atoms): 35 s on one H200.", "ωB97M-V single point in our DFT code, with a search for lower electronic states (133 atoms): 55 s on one H200.", "rev-vdW-DF2 single point of a molecule in our DFT code, with a search for lower electronic states (10 atoms): 15 s on 8 vCPUs (AMD EPYC).", "RPBE single point of a molecule in our DFT code, with a search for lower electronic states (10 atoms): 8 s on 8 vCPUs (AMD EPYC).", "HSE06-D3(BJ) single point of a molecule in our DFT code, with a search for lower electronic states (10 atoms): 19 s on 8 vCPUs (AMD EPYC).", "ωB97M-V single point of a molecule in our DFT code, with a search for lower electronic states (10 atoms): 45 s on 8 vCPUs (AMD EPYC).", "HSE06-D3(BJ) single point in our DFT code, with a search for lower electronic states (143 atoms): 26 s on one H100.", "ωB97M-V single point in our DFT code, with a search for lower electronic states (143 atoms): 53 s on one H100.", "rev-vdW-DF2 single points on 3 structures in our DFT code, with a search for lower electronic states (143 atoms): 198 s on 16 vCPUs (AMD EPYC).", "RPBE single points on 3 structures in our DFT code, with a search for lower electronic states (143 atoms): 319 s on 16 vCPUs (AMD EPYC).", "HSE06-D3(BJ) single points on 3 structures in our DFT code, with a search for lower electronic states (143 atoms): 79 s on one H100.", "ωB97M-V single points on 3 structures in our DFT code, with a search for lower electronic states (143 atoms): 150 s on one H100.", "r²SCAN+rVV10 force constants by finite differences in our DFT code, 4 runs (133 to 143 atoms): 691 to 2,367 s each on 16 vCPUs (AMD EPYC, Intel Xeon).", "r²SCAN+rVV10 force constants by finite differences in our DFT code (10 atoms): 179 s on 8 vCPUs (AMD EPYC)."]}